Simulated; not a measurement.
{"formula": "Ba5Cr5O14", "space_group": "C2/m", "property": "effective masses", "method": {"name": "r²SCAN+U without spin–orbit coupling or phonons, as the bare bands' conductivity masses, averaged over each edge's carriers at 300 K", "program": "The DFT code and BoltzTraP2 26.3.1"}, "notes": ["A carrier's mass is the harmonic mean over directions.", "The distance to the next band is the least at one k-point, among the states within 0.1 eV of the edge.", "A density-of-states mass is that of one band with both spins which would hold as many carriers.", "The moments are held in their order, which a real crystal may have lost at 300 K. Another order, even of nearly the same energy, can halve or double a heavy mass.", "Values are capped at 50 mₑ. A heavier mass is only rough, and the interpolation's noise can make it far too light.", "These masses can depend strongly on the U, and with the same U two codes differed by a quarter in one of our tests. Real carriers in such a crystal may hop as small polarons, which are left out.", "Coordinates of k are in the reciprocal axes of the conventional cell.", "The remaining notes are on the crystal's structure and ground state.", "In our tests on oxides, the gap in r²SCAN with a U missed measured ones by 0.5 eV on average, and was about as often too wide as too narrow.", "r²SCAN+U can choose the wrong magnetic order, or give one to a crystal that really has none.", "With a U, an order of the d orbitals can distort a crystal far more than it really does."], "caution": "Some of these results are doubtful; see the notes after them.", "structure": {"cell": {"a": 9.958, "b": 5.726, "c": 11.945, "beta": 90.3}, "sites": [["Ba", "2a", 0, 0, 0], ["Ba", "4i", 0.332, 0, 0.5781], ["Ba", "4i", 0.3346, 0, 0.2304], ["Cr", "2c", 0, 0, 0.5], ["Cr", "4i", 0.0038, 0, 0.2899], ["Cr", "4i", 0.332, 0, 0.8665], ["O", "4i", 0.1529, 0, 0.3972], ["O", "4i", 0.1658, 0, 0.8064], ["O", "4i", 0.3324, 0, 0.008], ["O", "8j", 0.0723, 0.2241, 0.6004], ["O", "8j", 0.0842, 0.2498, 0.1918]], "relaxed_in": "r²SCAN+U (U = 1 eV on Cr)", "starting_structure": "a calculated one from the Materials Project"}, "values": {"electron_mass_mₑ": 5.4, "electron_masses_by_direction_mₑ": {"along b": 2.5, "along a": 6.8, "along c": "over 50"}, "electron_density_of_states_mass_mₑ": 3.2, "effective_density_of_conduction_states_at_300_K_per_cm3": 1.4e+20, "conduction_bottom_at": "zone-boundary point k = (1, 0, 0)", "distance_to_the_next_conduction_band_of_its_spin_eV": 1.75, "distance_to_the_conduction_bottom_of_the_other_spin_eV": 1.42, "hole_mass_mₑ": 13, "hole_masses_by_direction_mₑ": {"along a": 8.2, "along b": 11, "along c": "over 50"}, "hole_density_of_states_mass_mₑ": 9.6, "effective_density_of_valence_states_at_300_K_per_cm3": 7.4e+20, "valence_top_at": "near k = (1, 0.27, −0.5)", "distance_to_the_next_valence_band_of_its_spin_eV": 0.08, "distance_to_the_valence_top_of_the_other_spin_eV": 0.66}, "ground_state": {"method": "r²SCAN+U", "program": "dft", "energy_above_hull_meV_per_atom": 0, "magnetic_order": "ferrimagnetic"}, "notes_on_the_results": {"notes": ["Electrons, whose edge lies at the zone-boundary point k = (1, 0, 0): 2.50 mₑ along b, 6.80 along a and 170 along c, with a harmonic mean of 5.42. Their density-of-states mass, that of one band with both spins which would hold as many carriers as all their valleys do, is 3.17 mₑ. At the edge's own wavevector, the next band of its spin lies 1.82 eV higher. Among the states within 0.1 eV of the edge, that vertical distance falls to about 1.75 eV. The other spin's edge lies about 1.42 eV higher.", "The valence band comes within 0.02 eV of its top at the zone-boundary point k = (1, 0, 0) too.", "Holes, whose edge lies at a point near k = (1, 0.27, −0.5): 8.22 mₑ along a, 11.3 along b and 56 along c, with a harmonic mean of 13.1. Their band comes within 0.02 eV of that edge at the zone-boundary point k = (1, 0, 0), where the gap counts as direct. Their density-of-states mass, that of one band with both spins which would hold as many carriers as all their valleys do, is 9.58 mₑ. At the edge's own wavevector, the next band of its spin lies 0.22 eV lower. Among the states within 0.1 eV of the edge, that vertical distance falls to about 0.08 eV. The other spin's edge lies about 0.66 eV lower.", "HSE06 puts a band edge in another valley, so the masses may differ from these.", "The gap of these bands, 0.21 eV, is well under HSE06's, 1.86, but HSE06 can overstate the gaps of such compounds, so either may be the nearer.", "The real crystal may be a metal, without these band edges.", "The remaining notes are on the crystal's structure and ground state.", "The crystal's structure is within 0.1 Å of space group P-3m1.", "The crystal's relaxation began in space group P-3m1 with 24 atoms in the primitive cell, and didn't keep that symmetry."], "on_the_method": {"known_error": "We have no test on magnets or on bands as narrow as its electrons' and holes', whose masses depend strongly on the functional and the U, and whose real carriers often hop as small polarons."}}, "run_times": {"this_property": ["r²SCAN+U single point with band energies, 5 runs (24 atoms, 120 k-points, spin-polarised): from 24 s (bands at 1 k-point) to 89 s (bands at 320 k-points) on 16 vCPUs (AMD EPYC), summing to 5.0 min.", "BoltzTraP2, band interpolation and Boltzmann transport (24 atoms, 5 bands, 298 irreducible k-points): 5 s on 4 vCPUs (AMD EPYC).", "Together these used 81 vCPU-minutes."]}}